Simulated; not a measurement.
{"formula": "Na3Ba2PaS6", "space_group": "C2/m", "property": "refractive index and optical absorption", "method": {"name": "r²SCAN+rVV10 by independent particles, moved to HSE06's gap, without excitons, local fields, phonons or spin–orbit coupling", "program": "dft", "known_error": "In our tests on 54 crystals with direct gaps over 1.2 eV, it missed the refractive index measured below the gap by 3% on average, while Abbe numbers were about a quarter too high, and absorption near the edge was often only half the measured."}, "notes": ["If p, d or f levels of Pa form a band edge, spin–orbit coupling mixes them, which can brighten a weak or forbidden transition, though not one that parity forbids, and can shrink the spread between polarisations. r²SCAN+rVV10 misplaces the f levels of Pa, so the transitions from or to them are unreliable.", "The onsets share the error of HSE06's gap. In our three tests on gaps that end in an empty f level, HSE06 without spin–orbit coupling lay 0 to 1.1 eV above the measured optical gap.", "Coordinates of k are in the reciprocal axes of the conventional cell.", "The remaining notes are on the crystal's structure and ground state.", "Few compounds of Pa have been made, so a missing competing phase is likelier than usual.", "The gap in r²SCAN+rVV10 is typically 20 to 30% too narrow, by our tests.", "With spin–orbit coupling a gap in r²SCAN+rVV10 is usually too narrow, so it needn't be nearer the real one than the gap without."], "caution": "Some of these results are doubtful; see the notes after them.", "values": {"refractive_index_at_long_wavelengths": 2.13, "electronic_permittivity": 4.54, "refractive_index_at_589_nm": 2.23, "refractive_index_at_589_nm_by_polarisation": {"perpendicular to the ab plane": 2.18, "along b": 2.25, "along a": 2.26}, "birefringence_at_long_wavelengths": 0.064, "birefringence_at_589_nm": 0.071, "abbe_number": 14, "onset_of_direct_absorption_at_1_per_μm_eV": 3.57, "onset_above_band_gap_eV": 0.32, "onset_of_direct_absorption_at_10_per_μm_eV": 3.64, "direct_absorption_at_589_nm_per_μm": 0, "efficiency_of_an_ideal_solar_cell_0.5_μm_thick_by_direct_absorption_percent": 1.4}, "structure": {"cell": {"a": 7.513, "b": 13.114, "c": 6.945, "beta": 111.31}, "sites": [["Na", "2a", 0, 0, 0], ["Na", "4g", 0, 0.3441, 0], ["Ba", "4h", 0, 0.1684, 0.5], ["Pa", "2d", 0, 0.5, 0.5], ["S", "4i", 0.2843, 0, 0.7286], ["S", "8j", 0.225, 0.3556, 0.7441]], "relaxed_in": "r²SCAN+rVV10", "starting_structure": "a calculated one from the Alexandria database"}, "ground_state": {"method": "r²SCAN+rVV10", "program": "dft", "energy_above_hull_meV_per_atom": 25, "magnetic_order": "none"}, "notes_on_the_results": {"notes": ["Every transition is moved up by 1.02 eV, which makes the least direct gap 3.25 eV, as in HSE06. That is also its band gap.", "The transition across r²SCAN+rVV10's least direct gap, at the zone-boundary point k = (0, 1, 0.5), is forbidden or nearly so: its Kane energy 2|p|²/m is under 0.01 eV. The first transition at that point whose mean Kane energy is 1 eV or more lies 2.22 eV higher.", "Direct absorption that is under 1 per μm, but can still matter in a thick piece, begins at the least direct gap of 3.25 eV.", "Some polarisation reaches 1 per μm at 3.40 eV, and at 3.60 eV all of them do, a spread of 0.19 eV. The first polarisation lies along c and the last at 16° from a, 53° apart. In between, the strongest absorption falls back to 0.75 per μm, at 3.53 eV.", "Up to 10 eV, the mean ε₂, smoothed by 0.1 eV, has peaks of 3.6 at 4.1 eV, 6.3 at 5.8 eV and 5.4 at 8.8 eV.", "Spin–orbit coupling, which is left out, narrows the least direct gap by 0.07 eV, and may move the onsets by as much."]}, "run_times": {"this_property": ["HSE06 single point with band energies (12 atoms, 36 k-points, bands at 4 k-points): 2.5 min on 16 vCPUs (Intel Xeon).", "r²SCAN+rVV10 single point with independent-particle optics (12 atoms, 60 k-points, 128 bands, k·p interpolation between the k-points): 43 s on 4 vCPUs (AMD EPYC).", "r²SCAN+rVV10 single point with independent-particle optics (12 atoms, 60 k-points, 1 k-point for the optics, 44 empty bands): 24 s on 4 vCPUs (AMD EPYC).", "Together these used 44 vCPU-minutes."]}}